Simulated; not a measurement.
{"formula": "IrWO6", "space_group": "P2_1/c", "property": "altermagnetism and spin splitting", "method": {"name": "r²SCAN", "program": "The DFT code and BoltzTraP2 26.3.1", "known_error": "Its classing of a given order agreed with a second analysis for all 137 antiferromagnets in our tests, and r²SCAN overstated the largest splitting by 40% in the one metal that we set against photoemission (Yang et al., arXiv:2405.12575)."}, "notes": ["Those differ slightly, which adds to the error of any difference between the runs, and can by itself fail a check.", "These values belong to the calculated collinear order, which may well not be the real one, and another order would have others.", "A mean splitting is over a k-mesh with points where symmetry allows no splitting, which in our tests made it typically 5% too low, and can hide most of a small one.", "The remaining notes are on the crystal's structure and ground state.", "Without a U, r²SCAN can turn an insulating oxide or halide with moments into a metal.", "The magnetic orders were compared without spin–orbit coupling, which is strong on Ir, and can change which is lowest.", "r²SCAN can give a metal moments that are too large, or that the real one lacks, and can choose the wrong order."], "values": {"is_altermagnet": true, "largest_spin_moment_within_a_sphere_μB": 0.62, "wave_type": "d", "mean_splitting_in_the_top_1_eV_of_filled_states_eV": 0.014, "mean_splitting_in_the_bottom_1_eV_of_empty_states_eV": 0.011, "largest_splitting_in_those_filled_states_eV": 0.095, "largest_spin_polarisation_of_a_current_percent": null, "is_clearly_below_other_sorts_of_order": false}, "structure": {"cell": {"a": 5.217, "b": 5.268, "c": 9.097, "beta": 125}, "sites": [["Ir", "2a", 0, 0, 0], ["W", "2d", 0.5, 0, 0.5], ["O", "4e", 0.1821, 0.2118, 0.4724], ["O", "4e", 0.3046, 0.0077, 0.2494], ["O", "4e", 0.2613, 0.7106, 0.4722]], "relaxed_in": "r²SCAN", "starting_structure": "a calculated one from the Alexandria database"}, "ground_state": {"method": "r²SCAN", "program": "dft", "energy_above_hull_meV_per_atom": 113, "magnetic_order": "antiferromagnetic"}, "notes_on_the_results": {"notes": ["In the calculated order, spins are parallel out to 5.22 Å, and opposed in 4/5 of the Ir–Ir pairs at 5.26 Å and in none at 7.41 Å. The real crystal's pattern can be another.", "It is an altermagnet, of d-wave type. No translation or inversion takes one spin's atoms to the other's, but a twofold screw rotation does. So the two spins' bands are split, with a sign that changes across two surfaces through Γ. Of the orders that were searched, the best that isn't an altermagnet lies 18 meV per Ir higher. That compares the best order of each sort on the structure and k-points of the search's rougher runs, and so leaves out what each gains by relaxing. Some planes of its magnetic atoms lie 4.3 Å apart, and with the spins reversed in every other period across those it would be no altermagnet. That order couldn't be compared, since a run failed or didn't keep the moments.", "The splittings leave out spin–orbit coupling, and are between each band and the same band of the other spin at its k-point. The largest splitting found in the top 1 eV of the filled states is 0.095 eV, between −0.51 and −0.41 eV from the Fermi level, at a point near k = (0.28, 0.17, −0.69). Bands are paired in order of energy, which understates a splitting where they cross. By BoltzTraP2, at 300 K and with one relaxation time for both spins, a current is polarised by 2% at most, which is less than the k-mesh resolves. Here k is in the reciprocal axes of the conventional cell. Spin–orbit coupling can quench or turn the moments of Ir, so the real order is unsure.", "The remaining notes are on the crystal's structure and ground state.", "Spin–orbit coupling takes the ground state's density of states at the Fermi level from 0.15 to 0.20 per eV per atom."]}, "run_times": {"this_property": ["BoltzTraP2, band interpolation and Boltzmann transport for one spin (16 atoms, 6 bands, 487 irreducible k-points): 3 s on 16 vCPUs (Intel Xeon).", "r²SCAN single point (16 atoms, 192 k-points, spin-polarised): 14 s on 16 vCPUs (AMD EPYC).", "r²SCAN single point, 2 runs (32 atoms, 96 k-points, spin-polarised): 1.8 to 2.0 min each on 16 vCPUs.", "Together these used 66 vCPU-minutes."]}}